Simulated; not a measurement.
{"formula": "V2AlC", "space_group": "P6_3/mmc", "property": "core-level shift in X-ray photoemission", "of": {"line": "V 2p", "reference": "vanadium, in space group 229"}, "method": {"name": "r²SCAN without spin–orbit coupling, with a core electron lifted to the Fermi level on one atom in a supercell of 72 atoms, and the valence electrons relaxed (ΔSCF). Our own script subtracts the reference crystal's result", "program": "VASP 6.6.1", "known_error": "In our tests on 43 lines of metals it missed the measured shifts by 0.3 eV on average, and Pd's and Pt's in intermetallics were about 0.6 too high."}, "notes": ["A positive shift is a higher binding energy than the reference's. The initial-state part is from the level's depth in the ground state, and the screening part is positive where the hole is screened less well than in the reference. Satellites, vibrations and surfaces are left out.", "The level's depth is from the crystal's own cell, and the screening part from two runs of the supercell with the same settings, with the hole and without. There the hole's atom is a species of its own, and the others may have softer PAW files.", "The reference was calculated at its measured structure."], "structure": {"cell": {"a": 2.885, "c": 13.116}, "sites": [["V", "4f", "1/3", "2/3", 0.5856], ["Al", "2c", "1/3", "2/3", 0.25], ["C", "2a", 0, 0, 0]], "relaxed_in": "r²SCAN", "starting_structure": "a calculated one from the Materials Project"}, "values": {"binding_energy_from_the_fermi_level_eV": 512.92, "binding_energy_shift_eV": 0.82, "initial_state_part_eV": 0.81, "screening_part_eV": 0.01, "counted_from": "the Fermi level", "reference_counted_from": "the Fermi level"}, "ground_state": {"method": "r²SCAN", "program": "our DFT code", "energy_above_hull_meV_per_atom": 0, "magnetic_order": "none"}, "run_times": {"this_property": ["VASP, r²SCAN ground state with its core levels, 2 runs: 14 s (1 atom, 25×25×25 k-mesh) and 54 s (8 atoms, 1,156 k-points) on 16 vCPUs.", "VASP, r²SCAN ΔSCF core-level binding energy from a ground state and a core-hole run, 2 runs: 2.9 min (27 atoms, 4×4×4 k-mesh) and 26 min (72 atoms, 48 k-points) on 16 vCPUs (AMD EPYC).", "Together these used 8.1 vCPU-hours.", "Its runs, timed or not, include those on its reference."]}}